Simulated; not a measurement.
{"material": "Pa-3 PdSb₂(100) on Fm-3m TiC(100)", "family": "joints between two conductors", "design": {"substrate": "TiC", "film": "PdSb2", "fit": 1}, "method": "One abrupt interface between two stoichiometric slabs in vacuum, at 0 K, with the film strained to the substrate. Indices are on the axes of each space group's standard setting. Each crystal was relaxed beforehand in r²SCAN+rVV10 in VASP. The learned potential PET-MAD ranked its faces and endings, and with D3 chose the arrangement, and but for magnetic metals and some other magnets set the film's thinning and inner displacements and each slab's far face, which DFT holds as they are. r²SCAN+rVV10 in our DFT code (PAW, 480 eV, dipole correction) relaxed up to 6 Å on each side of the interface, and the same atoms of each slab alone, for up to three pairs of endings. The values are those of the pair with the highest work of separation less the cost of its two cuts, which is the potential's less what the bare slabs gain in DFT.", "check_against_measurements": {"summary": "The works were compared with published values for 30 pairs. The 6 pairs of solid elements, whose values rest on estimated surface energies, were 0.27 J/m² off (root mean square), but the 24 of a metal on a carbide, nitride or boride, mostly measured as liquid drops and then raised by 28% (the median by which the solid metals' calculated surface energies exceed their liquids' measured surface tensions), were 1.3 J/m² too high on average, and their differences hardly beat predicting none (1.15 against 1.26 J/m²). The work functions of 41 faces, nearly all of elements, were 0.31 eV off, and 0.11 eV too low on average. Works between other compounds, and the distance, are unchecked. About a fifth of the library was added after this comparison: most of its magnets, ordered alloys and semimetals, every crystal of over 24 atoms, and those with Pr, Nd or a noble gas.", "properties": {"work of separation": {"bar": "missed, with an error in a change of 1.18 J/m², against a bar of 0.45 and 1.44 for predicting no change", "least_change_taken_as_resolved": "1.45 J/m²"}, "contact potential": {"bar": "missed, with an error in a change of 0.41 eV, against a bar of 0.30 and 0.82 for predicting no change", "least_change_taken_as_resolved": "0.45 eV"}}}, "warnings": ["Nothing tests how far the two crystals would react in time, or whether this interface could be grown. Other faces, endings or oxygen contents can give very different values."], "substrate": {"formula": "TiC", "space_group": "Fm-3m", "lattice_lengths_A": [4.326, 4.326, 4.326], "face": "(100)", "cells_in_the_ending": 1, "outer_planes_before_relaxing": "TiC, TiC at 2.2 Å", "on_the_relaxed_bare_face": "each element's outermost atom lies at a depth of 0.0 Å for C and 0.1 Å for Ti", "bare_work_function_eV": 4.56}, "film": {"formula": "PdSb2", "space_group": "Pa-3", "lattice_lengths_A": [6.495, 6.495, 6.495], "face": "(100)", "cells_in_the_ending": 1, "outer_planes_before_relaxing": "Sb₂, Pd₂ at 0.8 Å, Sb₂ at 1.6 Å", "on_the_relaxed_bare_face": "each element's outermost atom lies at a depth of 0.0 Å for Sb and 0.9 Å for Pd", "note": "The lattice lengths are the unstrained crystal's, and the bare levels the strained film's.", "bare_work_function_eV": 4.64}, "fit": "2 cells of PdSb₂(100) on 9 of TiC(100), with [01-1] along [011], in 84.2 Å² and 156 atoms; the film is strained by −0.1% and −0.1% in the plane and +0.3% along its normal", "values": {"work_of_separation_J_per_m2": 0.99, "shortest_distance_across_A": 2.25, "contact_potential_eV": 0.08}, "standard_errors": {}, "definitions": {"work_of_separation_J_per_m2": "The energy to part the interface into two relaxed slabs, with the film still strained.", "shortest_distance_across_A": "The shortest distance between an atom of the substrate and one of the film.", "contact_potential_eV": "The film's work function less the substrate's, on the bare faces that join."}, "search": ["the learned potential PET-MAD, with D3's dispersion, relaxed 32 placings, and has a work of separation of 1.31 J/m² for this one", "TiC ends, before relaxing and in one cell of its face, in TiC, TiC at 2.2 Å", "PdSb₂ ends, before relaxing and in one cell of its face, in Sb₂, Pd₂ at 0.8 Å, Sb₂ at 1.6 Å"], "other_endings": [], "bonding": "shortest distance across 2.25 Å (Sb–C, the film's atom first); contacts within 1.17 times their covalent radii and 0.7 Å of both atoms' shortest: Sb–C 3.6 per nm² at 2.25–2.51 Å, Pd–C 1.2 per nm² at 2.25 Å, Sb–Ti 7.1 per nm² at 2.66–3.15 Å, Pd–Ti 5.9 per nm² at 3.14–3.37 Å", "structure": {"cell_A": [[9.177, 0.0, 0.0], [0.0, 9.177, 0.0], [0.0, 0.0, 38.4]], "symbols": "Ti C Ti C Ti C Ti C Ti C Ti C Ti C Ti C Ti C Ti C Ti C Ti C Ti C Ti C Ti C Ti C Ti C Ti C Ti C Ti C Ti C Ti C Ti C Ti C Ti C Ti C Ti C Ti C Ti C Ti C Ti C Ti C Ti C Ti C Ti C Ti C Ti C Ti C Ti C Ti C Ti C Ti C Ti C Ti C Ti C Ti C Ti C Ti C Ti C Ti C Ti C Ti C Ti C Ti C Sb Sb Pd Pd Sb Sb Sb Sb Pd Pd Sb Sb Sb Sb Pd Pd Sb Sb Sb Sb Pd Pd Sb Sb Sb Sb Pd Pd Sb Sb Sb Sb Pd Pd Sb Sb Sb Sb Pd Pd Sb Sb Sb Sb Pd Pd Sb Sb", "substrate_atoms": 108, "positions_from_the_learned_potential_A": [[1.53, 1.53, 7.27], [9.18, 0.0, 7.17], [9.18, 0.0, 9.36], [1.53, 1.53, 9.34], [1.53, 1.53, 11.5], [9.18, 9.18, 11.5], [0.01, 0.0, 13.66], [1.53, 1.52, 13.69], [1.54, 1.53, 15.83], [0.01, 9.17, 15.88], [9.15, 0.02, 17.97], [1.53, 1.56, 18.11], [1.53, 4.59, 7.27], [9.18, 3.06, 7.17], [9.18, 3.06, 9.36], [1.53, 4.59, 9.34], [1.53, 4.59, 11.5], [9.18, 3.06, 11.5], [0.0, 3.05, 13.66], [1.53, 4.59, 13.66], [1.53, 4.59, 15.77], [0.0, 3.05, 15.84], [9.16, 3.07, 17.91], [1.51, 4.59, 17.91], [1.53, 7.65, 7.27], [9.18, 6.12, 7.17], [9.18, 6.12, 9.36], [1.53, 7.65, 9.34], [1.53, 7.65, 11.5], [9.18, 6.12, 11.5], [0.0, 6.12, 13.64], [1.53, 7.65, 13.68], [1.53, 7.64, 15.81], [9.17, 6.12, 15.79], [9.13, 6.08, 17.82], [1.52, 7.62, 18.15], [4.59, 1.53, 7.27], [3.06, 0.0, 7.17], [3.06, 0.0, 9.36], [4.59, 1.53, 9.34], [4.59, 1.53, 11.5], [3.06, 9.18, 11.5], [3.06, 0.0, 13.67], [4.59, 1.52, 13.68], [4.6, 1.53, 15.81], [3.05, 0.01, 15.9], [3.09, 9.14, 18.01], [4.62, 1.55, 18.07], [4.59, 4.59, 7.27], [3.06, 3.06, 7.17], [3.06, 3.06, 9.36], [4.59, 4.59, 9.34], [4.59, 4.59, 11.5], [3.06, 3.06, 11.5], [3.06, 3.05, 13.65], [4.59, 4.59, 13.66], [4.59, 4.59, 15.76], [3.06, 3.05, 15.82], [3.08, 3.16, 17.86], [4.59, 4.6, 17.98], [4.59, 7.65, 7.27], [3.06, 6.12, 7.17], [3.06, 6.12, 9.36], [4.59, 7.65, 9.34], [4.59, 7.65, 11.5], [3.06, 6.12, 11.5], [3.06, 6.12, 13.65], [4.58, 7.65, 13.67], [4.58, 7.66, 15.8], [3.05, 6.12, 15.82], [3.09, 6.11, 17.89], [4.58, 7.64, 17.97], [7.65, 1.53, 7.27], [6.12, 0.0, 7.17], [6.12, 0.0, 9.36], [7.65, 1.53, 9.34], [7.65, 1.53, 11.5], [6.12, 9.18, 11.5], [6.12, 0.0, 13.65], [7.65, 1.52, 13.67], [7.66, 1.53, 15.8], [6.12, 9.18, 15.82], [6.16, 9.16, 17.86], [7.67, 1.53, 17.99], [7.65, 4.59, 7.27], [6.12, 3.06, 7.17], [6.12, 3.06, 9.36], [7.65, 4.59, 9.34], [7.65, 4.59, 11.5], [6.12, 3.06, 11.5], [6.12, 3.05, 13.65], [7.65, 4.58, 13.66], [7.64, 4.58, 15.76], [6.12, 3.05, 15.84], [6.14, 3.09, 17.9], [7.64, 4.58, 18.0], [7.65, 7.65, 7.27], [6.12, 6.12, 7.17], [6.12, 6.12, 9.36], [7.65, 7.65, 9.34], [7.65, 7.65, 11.5], [6.12, 6.12, 11.5], [6.11, 6.12, 13.65], [7.65, 7.65, 13.66], [7.64, 7.65, 15.78], [6.12, 6.12, 15.8], [6.07, 6.09, 17.84], [7.62, 7.64, 18.02], [3.49, 7.73, 31.23], [0.24, 9.07, 31.23], [5.79, 2.24, 30.26], [1.15, 2.18, 30.26], [3.48, 1.08, 29.85], [6.89, 9.08, 29.85], [4.14, 7.16, 28.15], [0.8, 8.41, 28.14], [3.08, 4.86, 27.3], [3.11, 0.31, 27.3], [1.94, 2.59, 26.5], [5.38, 1.44, 26.5], [3.08, 8.26, 24.92], [8.84, 0.32, 24.9], [5.41, 2.64, 24.04], [0.75, 2.63, 24.05], [3.09, 1.51, 23.46], [6.48, 0.32, 23.36], [4.28, 7.12, 21.6], [0.72, 8.55, 21.83], [3.16, 4.83, 20.83], [3.06, 0.23, 21.14], [1.92, 2.36, 20.21], [5.2, 1.29, 20.21], [8.08, 3.14, 31.23], [4.82, 4.48, 31.23], [1.2, 6.82, 30.26], [5.74, 6.77, 30.26], [8.07, 5.67, 29.85], [2.3, 4.49, 29.85], [8.73, 2.58, 28.15], [5.39, 3.83, 28.14], [7.67, 0.27, 27.3], [7.7, 4.89, 27.3], [6.53, 7.18, 26.5], [0.79, 6.02, 26.5], [7.67, 3.78, 24.85], [4.24, 4.9, 24.88], [0.76, 7.16, 24.08], [5.39, 7.16, 24.05], [7.67, 6.05, 23.12], [1.94, 4.88, 23.22], [8.67, 2.74, 21.59], [5.5, 3.82, 21.52], [7.64, 0.4, 20.94], [7.75, 4.81, 20.22], [6.84, 7.27, 20.21], [1.18, 6.37, 20.14]], "relaxed_positions_A": [[1.53, 1.53, 7.27], [9.18, 0.0, 7.17], [9.18, 0.0, 9.36], [1.53, 1.53, 9.34], [1.53, 1.53, 11.5], [9.18, 9.18, 11.5], [0.01, 0.0, 13.66], [1.53, 1.53, 13.68], [1.54, 1.53, 15.83], [0.01, 9.18, 15.87], [9.16, -0.0, 17.95], [1.52, 1.56, 18.12], [1.53, 4.59, 7.27], [9.18, 3.06, 7.17], [9.18, 3.06, 9.36], [1.53, 4.59, 9.34], [1.53, 4.59, 11.5], [9.18, 3.06, 11.5], [0.0, 3.05, 13.66], [1.53, 4.59, 13.66], [1.53, 4.6, 15.78], [-0.0, 3.05, 15.84], [9.15, 3.07, 17.91], [1.51, 4.59, 17.96], [1.53, 7.65, 7.27], [9.18, 6.12, 7.17], [9.18, 6.12, 9.36], [1.53, 7.65, 9.34], [1.53, 7.65, 11.5], [9.18, 6.12, 11.5], [-0.0, 6.12, 13.64], [1.53, 7.65, 13.68], [1.53, 7.65, 15.8], [9.17, 6.12, 15.79], [9.13, 6.09, 17.82], [1.51, 7.63, 18.1], [4.59, 1.53, 7.27], [3.06, 0.0, 7.17], [3.06, 0.0, 9.36], [4.59, 1.53, 9.34], [4.59, 1.53, 11.5], [3.06, 9.18, 11.5], [3.06, 0.0, 13.66], [4.59, 1.53, 13.68], [4.59, 1.53, 15.82], [3.06, 0.01, 15.9], [3.08, 9.15, 18.01], [4.62, 1.56, 18.07], [4.59, 4.59, 7.27], [3.06, 3.06, 7.17], [3.06, 3.06, 9.36], [4.59, 4.59, 9.34], [4.59, 4.59, 11.5], [3.06, 3.06, 11.5], [3.06, 3.05, 13.65], [4.59, 4.59, 13.66], [4.59, 4.59, 15.77], [3.06, 3.06, 15.83], [3.08, 3.15, 17.89], [4.59, 4.61, 18.0], [4.59, 7.65, 7.27], [3.06, 6.12, 7.17], [3.06, 6.12, 9.36], [4.59, 7.65, 9.34], [4.59, 7.65, 11.5], [3.06, 6.12, 11.5], [3.06, 6.12, 13.65], [4.58, 7.65, 13.67], [4.58, 7.65, 15.8], [3.06, 6.13, 15.84], [3.07, 6.12, 17.92], [4.59, 7.63, 18.02], [7.65, 1.53, 7.27], [6.12, 0.0, 7.17], [6.12, 0.0, 9.36], [7.65, 1.53, 9.34], [7.65, 1.53, 11.5], [6.12, 9.18, 11.5], [6.11, 0.0, 13.65], [7.65, 1.53, 13.67], [7.66, 1.53, 15.8], [6.12, 9.18, 15.83], [6.16, 9.15, 17.89], [7.66, 1.53, 18.03], [7.65, 4.59, 7.27], [6.12, 3.06, 7.17], [6.12, 3.06, 9.36], [7.65, 4.59, 9.34], [7.65, 4.59, 11.5], [6.12, 3.06, 11.5], [6.12, 3.05, 13.65], [7.65, 4.59, 13.66], [7.64, 4.58, 15.78], [6.12, 3.05, 15.84], [6.13, 3.08, 17.91], [7.63, 4.57, 17.99], [7.65, 7.65, 7.27], [6.12, 6.12, 7.17], [6.12, 6.12, 9.36], [7.65, 7.65, 9.34], [7.65, 7.65, 11.5], [6.12, 6.12, 11.5], [6.12, 6.12, 13.64], [7.65, 7.65, 13.67], [7.64, 7.65, 15.77], [6.12, 6.12, 15.8], [6.09, 6.09, 17.86], [7.65, 7.64, 17.99], [3.49, 7.73, 31.26], [0.24, 9.07, 31.25], [5.79, 2.23, 30.28], [1.15, 2.18, 30.28], [3.48, 1.08, 29.87], [6.89, 9.08, 29.87], [4.14, 7.16, 28.17], [0.81, 8.41, 28.17], [3.08, 4.85, 27.33], [3.11, 0.3, 27.33], [1.94, 2.59, 26.53], [5.38, 1.43, 26.53], [3.04, 8.34, 24.93], [8.79, 0.35, 24.91], [5.39, 2.67, 24.1], [0.73, 2.66, 24.1], [3.06, 1.56, 23.44], [6.44, 0.34, 23.35], [4.21, 7.09, 21.69], [0.7, 8.45, 21.74], [3.21, 4.78, 20.83], [3.04, 0.17, 21.14], [1.92, 2.31, 20.24], [5.19, 1.25, 20.23], [8.08, 3.14, 31.26], [4.83, 4.48, 31.25], [1.2, 6.82, 30.28], [5.74, 6.76, 30.28], [8.07, 5.67, 29.87], [2.3, 4.49, 29.87], [8.73, 2.57, 28.17], [5.39, 3.82, 28.17], [7.67, 0.27, 27.33], [7.7, 4.89, 27.33], [6.53, 7.18, 26.53], [0.79, 6.02, 26.53], [7.65, 3.84, 24.87], [4.17, 4.91, 24.9], [0.72, 7.21, 24.12], [5.34, 7.18, 24.13], [7.62, 6.15, 23.21], [1.85, 4.92, 23.25], [8.68, 2.67, 21.61], [5.49, 3.77, 21.57], [7.63, 0.35, 20.87], [7.72, 4.75, 20.23], [6.74, 7.2, 20.3], [1.1, 6.11, 20.22]], "largest_force_eV_per_A": 0.054}, "run_times": ["structure search with the learned potential PET-MAD and D3 (156 atoms): 180 s on 16 vCPUs (AMD EPYC).", "r²SCAN+rVV10 relaxation of a slab in our DFT code, 3 runs (48 to 156 atoms): 145 to 585 s each on 16 vCPUs (Intel Xeon).", "r²SCAN+rVV10 single point of a slab in our DFT code, 3 runs (48 to 156 atoms): 135 to 555 s each on 16 vCPUs (Intel Xeon)."]}